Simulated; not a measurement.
{"material": "amorphous Sb₂₂Si₁₁Te₅₈.₃S₈.₇", "family": "chalcogenide glasses", "design": {"Ge": 0, "As": 0, "Sb": 22, "Si": 11, "Ga": 0, "chalcogens": {"Te": 87, "S": 13}}, "nominal_atomic_percent": {"Sb": 22, "Si": 11, "Te": 58.29, "S": 8.71}, "method": "One small cell of this glass, which a learned potential quenched from the melt. r²SCAN-D3 in the DFT code relaxed the atoms without spin, in a cell whose volume the potential had set, and HSE06 was run on the result. A gap lies between a cell's highest filled and lowest empty levels at Γ. The gap without tail states leaves about four orbitals per hundred atoms out of each band. The formation energy is from the elements' crystals, with no correction. The quench is many orders of magnitude faster than any real melt's, and the glass has no hydrogen or pores, so a deposited film may be denser or lighter. This composition may crystallise or unmix when it is really melted. In tests r²SCAN-D3 lowered the potential's resting cells by 20 to 75 meV/atom, so the potential's structures are approximate. No glass with Sb and without Ge was compared with measurements. In such selenides this potential has given Sb four Se at 2.72 Å, where measured Ge–Ga–Sb–Se glasses have three at 2.58 Å, so this network may be its artefact.", "check_against_measurements": "None of these values has been checked against measurements.", "atoms_in_the_cell": {"S": 7, "Sb": 18, "Si": 9, "Te": 48}, "shows_crystalline_order": false, "formation_energy_ev_per_atom": -0.078, "r2scan_gap_ev": 0.784, "r2scan_gap_without_tail_states_ev": 1.172, "hse06_gap_ev": 1.124, "hse06_gap_without_tail_states_ev": 1.506, "relaxation": {"converged": true, "steps": 21, "energy_change_ev": -2.504, "largest_force_left_ev_per_angstrom": 0.05}, "structure_from_the_learned_potential": {"cubic_cell_side_angstrom": 14.172, "positions_angstrom": {"S": [[7.055, 7.319, 0.828], [7.561, 8.567, 4.172], [6.998, 1.41, 9.554], [7.81, 2.298, 12.828], [4.519, 7.668, 3.584], [11.88, 12.052, 8.846], [9.802, 0.141, 7.74]], "Sb": [[3.411, 7.996, 8.285], [0.658, 0.188, 14.068], [0.111, 8.657, 11.182], [12.207, 5.371, 10.813], [6.166, 12.308, 3.651], [3.015, 11.305, 11.308], [11.746, 5.423, 4.969], [4.219, 7.306, 12.473], [9.59, 10.392, 10.493], [12.578, 3.592, 0.477], [13.175, 1.597, 3.727], [2.666, 2.662, 5.419], [8.313, 6.741, 10.246], [12.267, 2.546, 7.987], [5.986, 1.916, 1.823], [1.766, 1.05, 9.68], [12.333, 9.023, 2.868], [2.294, 10.303, 2.493]], "Si": [[6.33, 1.306, 11.594], [6.372, 5.272, 0.647], [6.221, 8.404, 2.486], [10.764, 13.766, 9.6], [7.267, 4.381, 12.802], [0.868, 8.132, 5.042], [5.718, 8.298, 5.287], [10.816, 12.558, 7.039], [5.258, 1.159, 8.289]], "Te": [[3.889, 5.209, 0.516], [12.368, 12.778, 5.095], [6.217, 13.127, 12.483], [0.025, 4.35, 8.995], [10.754, 2.72, 4.611], [13.581, 6.393, 13.144], [0.946, 7.643, 2.533], [7.627, 9.582, 12.349], [0.654, 2.856, 13.118], [10.506, 11.428, 3.212], [6.451, 0.586, 6.116], [9.532, 4.696, 8.571], [11.861, 1.588, 10.627], [4.017, 2.297, 11.97], [3.762, 13.358, 8.841], [14.119, 11.639, 1.958], [1.933, 10.437, 5.394], [5.442, 2.731, 4.653], [12.129, 7.83, 9.446], [2.349, 9.37, 13.397], [0.032, 0.496, 7.421], [1.412, 10.352, 9.127], [11.964, 0.825, 1.251], [4.934, 10.448, 6.423], [5.252, 9.382, 10.44], [5.837, 6.664, 7.197], [2.439, 6.336, 10.492], [12.672, 8.625, 5.742], [0.047, 4.1, 2.725], [1.89, 6.285, 6.352], [7.886, 14.101, 2.267], [9.244, 10.83, 6.127], [2.416, 14.002, 5.249], [3.663, 3.145, 8.088], [9.401, 5.727, 12.658], [9.265, 10.435, 0.579], [7.6, 10.619, 8.418], [10.757, 6.562, 2.617], [3.684, 13.457, 2.801], [5.799, 10.606, 1.325], [6.038, 5.072, 10.705], [7.883, 3.998, 2.218], [3.643, 14.147, 13.606], [9.288, 6.161, 6.287], [12.705, 10.704, 12.483], [9.276, 13.032, 11.484], [11.334, 8.678, 13.887], [0.417, 13.168, 11.472]]}}, "structure_relaxed_by_dft": {"cubic_cell_side_angstrom": 14.172, "positions_angstrom": {"S": [[6.977, 7.103, 0.977], [7.553, 8.396, 4.35], [6.929, 1.752, 9.412], [8.0, 2.483, 12.598], [4.586, 7.324, 3.705], [11.571, 12.145, 8.894], [9.583, 0.251, 7.813]], "Sb": [[3.522, 7.912, 8.338], [0.361, 0.257, 13.814], [14.043, 8.858, 11.055], [12.381, 5.24, 10.876], [6.284, 12.187, 3.828], [2.723, 11.636, 11.276], [12.132, 5.256, 4.952], [3.933, 7.645, 12.393], [9.162, 10.583, 10.614], [12.818, 4.006, 0.375], [13.217, 1.317, 3.248], [2.59, 2.613, 5.233], [8.718, 6.775, 10.376], [12.186, 2.529, 7.974], [6.364, 1.589, 1.837], [1.681, 1.31, 9.437], [12.428, 9.005, 2.828], [2.167, 10.29, 2.238]], "Si": [[6.367, 1.638, 11.477], [6.57, 4.973, 0.966], [6.246, 8.178, 2.659], [10.513, 13.869, 9.666], [7.413, 4.535, 12.95], [1.063, 7.903, 4.94], [5.712, 8.021, 5.392], [10.459, 12.585, 7.097], [5.298, 1.231, 8.105]], "Te": [[4.253, 4.286, 1.571], [12.025, 12.588, 5.115], [6.146, 13.454, 12.341], [14.115, 4.423, 8.73], [11.112, 2.492, 4.649], [13.885, 6.345, 13.135], [1.092, 7.578, 2.409], [7.461, 9.478, 12.567], [0.569, 2.889, 12.806], [10.319, 10.895, 3.676], [6.508, 0.856, 5.967], [9.575, 4.547, 8.715], [11.785, 1.568, 10.674], [4.172, 2.78, 11.935], [3.685, 13.541, 8.754], [13.987, 11.693, 2.133], [2.013, 10.323, 5.296], [5.307, 3.003, 4.19], [11.825, 7.695, 9.594], [2.02, 9.683, 13.299], [0.078, 0.658, 7.185], [1.227, 10.434, 9.083], [11.881, 0.824, 0.737], [4.652, 10.215, 6.298], [5.038, 9.382, 10.46], [6.01, 6.598, 7.4], [2.406, 6.299, 10.417], [12.923, 8.474, 5.699], [0.328, 3.865, 2.647], [2.24, 6.097, 6.079], [8.249, 13.874, 2.7], [8.745, 10.814, 6.55], [2.418, 13.965, 4.955], [3.644, 3.172, 7.88], [9.605, 5.81, 12.9], [9.175, 10.257, 0.546], [7.21, 11.492, 8.8], [10.839, 6.423, 2.755], [3.971, 13.451, 2.734], [5.827, 10.418, 1.582], [6.127, 5.458, 11.005], [8.301, 3.642, 2.228], [3.603, 0.384, 13.315], [9.654, 5.873, 6.268], [12.519, 10.877, 12.393], [9.284, 13.166, 11.789], [11.417, 8.822, 13.932], [0.246, 13.253, 11.181]]}}, "run_times": ["a learned potential's quench at 0.5 K/ps in LAMMPS, 4 melts to a run, 4 runs (400 to 401 atoms): 6,726 to 6,782 s each on 4 vCPUs (AMD EPYC).", "a learned potential's quench of 6 small cells in LAMMPS (81 atoms): 266 s on 4 vCPUs (AMD EPYC).", "r²SCAN-D3 relaxation, 6 runs (81 to 82 atoms): 93 to 525 s each on 16 vCPUs (AMD EPYC, Intel Xeon).", "r²SCAN-D3 single point, 6 runs (81 to 82 atoms): 10 to 23 s each on 16 vCPUs (AMD EPYC, Intel Xeon).", "HSE06 single point, 6 runs (81 to 82 atoms): 46 to 59 s each on 16 vCPUs (AMD EPYC, Intel Xeon)."]}